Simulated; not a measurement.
{"film": "amorphous In–Ga oxide (In:Ga = 1:5)", "defect": "an oxygen vacancy", "method": "Plane-wave PAW DFT in VASP 6.6.1, with the potentials In_d, Ga_d_GW, Zn, O and H, at 450 eV, in a periodic amorphous cell of about 72 metal atoms, made self-consistent at the one k-point (¼, ¼, ¼). Each run begins with a rough one in PBEsol, which in a charged cell gives a BRMIX warning, as it starts from neutral atoms. Every run is a single point at a structure that r²SCAN relaxed in our DFT code, in a cell that a learned potential had quenched. A defect's structure is a minimum from a search about one site. It needn't be the lowest there, nor its charge the stable one. The cell has one defect for about 100 O, and a uniform background cancels any charge. Its O are matched to the perfect film's by the least movement, which also names any vacant site, and a distance from the defect is from the nearest of that site and its H. r²SCAN and LAK are meta-GGAs, and HSE06 is a screened hybrid. A hyperfine coupling, as ESR or ENDOR sees it, is between the cell's one unpaired electron and a nucleus, with the atoms at rest, scalar relativity and no spin–orbit coupling. It has an isotropic (Fermi contact) part and a dipolar one, and its principal values include both. The core's polarisation is included for O, and left out for the metals. The nuclear g-factors are 5.586 for ¹H, −0.758 for ¹⁷O, 1.231 for ¹¹⁵In, 1.344 for ⁶⁹Ga and 0.350 for ⁶⁷Zn, from PySCF's table. An atom's spin is that within its own sphere, so the atoms' spins add up to less than one, and H's small sphere holds only about 37% of a neutral H atom's. The spread is the share of the atoms over which the spin lies, by the participation ratio of their spins' sizes. The pattern's standard deviation is that in field of all the ESR lines together, resolved splittings included, from the couplings of all the cell's In, Ga and H, taken as those isotopes, over all directions, at a g of 2 and in a much greater field. It isn't one line's width, and where one nucleus gives most of it, ESR may see separate lines. In, Ga and Zn count as bonded to O within 2.65, 2.35 and 2.5 Å, and to H within 2.45, 2.2 and 2.25, and H to O within 1.3.", "film's_making": "The film is modelled by 8 cubic, periodic and stoichiometric cells of 180 atoms, with no surface and no hydrogen of their own. A learned potential cooled each from a melt, at 10 K/ps from 1,900 to 700 K, at no pressure. r²SCAN relaxed the cells to zero pressure, though a cube keeps a shear stress of about 1 GPa, and aged them: it put a vacancy (neutral, and +2) or a proton at each O, or a hydride beside each metal atom, relaxed, undid that and relaxed again, and kept any form that was over 0.04 eV lower with no O–O or metal–metal bond. A wider search can still find lower ones. A sputtered or ALD film isn't made so, and its structure may differ.", "known_errors": "Such a form is almost never the stable one, and many sites have none. Of about 2,100, 99% lay over the mean of the two neighbouring charges in HSE06, and a neutral H atom by 1.7 to 3.2 eV. In eight small radicals in r²SCAN, each element's largest principal values were on average within 3% of those of PySCF with all electrons. In another, whose spin lies in a p orbital of O, r²SCAN's isotropic part there was 50% too large, and HSE06's 4%. At a Zn with spin in its d shell, the core's term that is left out can exceed the isotropic coupling. In six defects' cells in r²SCAN, four k-points moved the largest isotropic coupling by at most 3%, though in three the gap closed, so a larger cell, which wasn't tried, might not hold the electron so. LAK's and HSE06's values are at r²SCAN's structure, and would differ at their own. No second code has repeated a film.", "lab_check": "Against the largest principal values at ten nuclei, of interstitial Zn in ZnSe, H in CaF₂, muonium in MgO and the radicals ZnH, GaO and InO, HSE06's median miss was 5%, with eight within 30%, which passes our bars of 15% and three quarters. r²SCAN's was 5%, and LAK's 6%. But the only Ga and In among them, in GaO and InO, were 46 and 68% too small in HSE06, 30 and 44% in r²SCAN, and 10 and 12% in LAK. We found no measured coupling of a vacancy, or in a film.", "series": "Hyperfine couplings: oxygen vacancies in amorphous In–Ga oxide (In:Ga = 1:5)", "cell": {"name": "cell 4, site 73", "atoms_with_no_defect": "In12 Ga60 O108", "side_Å": 13.06, "film's_density_g/cm³": 5.5}, "charge": "+1", "metals_about_the_vacant_site_in_the_perfect_film": "Ga3", "atoms_within_4_Å_of_the_defect_or_described_below,_by_their_numbers_in_this_cell,_xyz_in_Å": "the vacant site: 0.00 0.00 0.00; O 148: 0.17 -1.69 0.22; Ga 30: 0.70 1.66 -0.09; Ga 69: 0.06 -0.93 -1.54; Ga 61: -0.15 -0.94 1.91; O 146: -0.35 0.50 -2.61; O 177: -0.40 0.78 2.62; O 91: -0.90 2.69 -0.01; O 75: 1.70 1.75 -1.62; O 107: 2.10 1.98 1.17; O 79: 1.71 -1.53 -2.21; O 117: -1.11 -2.36 -2.09; O 176: -1.58 -2.00 2.45; O 97: 1.24 -1.65 2.86; Ga 17: 1.23 -3.34 0.36; Ga 65: -2.61 2.55 -0.75; O 113: -2.92 -0.21 -2.47; O 84: -3.64 1.21 -0.08; Ga 68: 1.01 1.58 -3.48; O 143: 2.92 -2.67 0.44; Ga 47: -0.95 4.44 0.74; Ga 60: 2.05 3.72 1.94", "electrons": "one more than O²⁻, OH⁻, H⁻ and H₂ need", "spin's_spread": {"r²SCAN": 0.034, "LAK": 0.034, "HSE06": 0.029}, "atom_with_the_most_spin_in_its_sphere": {"r²SCAN": "Ga 30", "LAK": "Ga 30", "HSE06": "Ga 30"}, "nuclei,_which_are_any_H_and_the_atoms_with_the_most_spin_or_contact_density": [{"nucleus": "⁶⁹Ga of atom 30", "neighbours": "O at 1.83, 1.91 and 1.91 Å; nearest metal Ga at 3.04 Å", "from_the_defect_Å": 1.8, "in_the_perfect_film": "O at 1.82, 1.85, 1.88 and 1.89 Å; nearest metal Ga at 3.14 Å", "moved_from_there_Å": 0.08, "spin_in_s,_p_and_d": {"r²SCAN": "0.125 0.101 0.009", "LAK": "0.127 0.100 0.008", "HSE06": "0.132 0.105 0.012"}, "isotropic_coupling_MHz": {"r²SCAN": 2462, "LAK": 2518, "HSE06": 2559}, "principal_values_MHz": {"r²SCAN": [2395, 2398, 2592], "LAK": [2448, 2449, 2658], "HSE06": [2489, 2492, 2695]}}, {"nucleus": "¹⁷O of atom 75", "neighbours_(and_how_many_O_each_metal_has)": "Ga at 1.83 Å (3 O), Ga at 1.89 Å (5 O), Ga at 1.99 Å (5 O)", "from_the_defect_Å": 2.93, "in_the_perfect_film": "Ga at 1.82 Å (4 O), Ga at 1.90 Å (5 O), Ga at 2.00 Å (5 O)", "moved_from_there_Å": 0.07, "spin_in_s,_p_and_d": {"r²SCAN": "0.006 0.058 0.000", "LAK": "0.006 0.059 0.000", "HSE06": "0.006 0.055 0.000"}, "isotropic_coupling_MHz": {"r²SCAN": -52.4, "LAK": -54.9, "HSE06": -53.8}, "principal_values_MHz": {"r²SCAN": [-40.3, -40.6, -76.3], "LAK": [-43.3, -43.5, -77.8], "HSE06": [-42.0, -42.3, -77.1]}}, {"nucleus": "¹⁷O of atom 148", "neighbours_(and_how_many_O_each_metal_has)": "Ga at 1.88 Å (4 O), Ga at 1.92 Å (4 O), Ga at 1.96 Å (4 O)", "from_the_defect_Å": 1.71, "in_the_perfect_film": "Ga at 1.85 Å (4 O), Ga at 1.99 Å (5 O), In at 2.25 Å (6 O)", "moved_from_there_Å": 0.99, "spin_in_s,_p_and_d": {"r²SCAN": "0.010 0.040 0.000", "LAK": "0.010 0.047 0.000", "HSE06": "0.011 0.037 0.000"}, "isotropic_coupling_MHz": {"r²SCAN": -94, "LAK": -95, "HSE06": -96}, "principal_values_MHz": {"r²SCAN": [-85, -86, -111], "LAK": [-86, -87, -112], "HSE06": [-87, -88, -113]}}, {"nucleus": "⁶⁹Ga of atom 69", "neighbours": "O at 1.84, 1.88, 1.92 and 1.92 Å; nearest metal Ga at 2.99 Å", "from_the_defect_Å": 1.81, "in_the_perfect_film": "O at 1.85, 1.85, 1.89 and 1.89 Å; nearest metal Ga at 2.97 Å", "moved_from_there_Å": 0.12, "spin_in_s,_p_and_d": {"r²SCAN": "0.008 0.008 0.006", "LAK": "0.006 0.006 0.007", "HSE06": "0.008 0.009 0.007"}, "isotropic_coupling_MHz": {"r²SCAN": 154, "LAK": 122, "HSE06": 145}, "principal_values_MHz": {"r²SCAN": [145, 146, 170], "LAK": [113, 114, 140], "HSE06": [136, 138, 163]}}, {"nucleus": "⁶⁹Ga of atom 47", "neighbours": "O at 1.82, 1.88, 1.90, 1.91 and 2.34 Å; nearest metal Ga at 2.77 Å", "from_the_defect_Å": 4.6, "in_the_perfect_film": "O at 1.82, 1.87, 1.89 and 1.91 Å; nearest metal Ga at 2.77 Å", "moved_from_there_Å": 0.06, "spin_in_s,_p_and_d": {"r²SCAN": "0.006 0.003 0.001", "LAK": "0.005 0.003 0.001", "HSE06": "0.005 0.003 0.001"}, "isotropic_coupling_MHz": {"r²SCAN": 119, "LAK": 108, "HSE06": 102}, "principal_values_MHz": {"r²SCAN": [116, 116, 123], "LAK": [106, 106, 114], "HSE06": [99, 100, 107]}}, {"nucleus": "⁶⁹Ga of atom 60", "neighbours": "O at 1.80, 1.83, 1.88 and 1.89 Å; nearest metal Ga at 3.05 Å", "from_the_defect_Å": 4.66, "in_the_perfect_film": "O at 1.79, 1.83, 1.88 and 1.91 Å; nearest metal Ga at 3.03 Å", "moved_from_there_Å": 0.06, "spin_in_s,_p_and_d": {"r²SCAN": "0.005 0.003 0.001", "LAK": "0.004 0.003 0.001", "HSE06": "0.004 0.003 0.001"}, "isotropic_coupling_MHz": {"r²SCAN": 91.7, "LAK": 83.3, "HSE06": 79.2}, "principal_values_MHz": {"r²SCAN": [89.3, 89.8, 96.0], "LAK": [80.7, 81.2, 88.1], "HSE06": [76.8, 77.3, 83.3]}}], "ESR_pattern's_standard_deviation_mT": {"whole": {"r²SCAN": 99.2, "LAK": 101.2, "HSE06": 102.8}, "without_the_nucleus_that_adds_most": {"r²SCAN": 13.0, "LAK": 10.6, "HSE06": 10.9}}, "run_times": ["r²SCAN single point with spin, and hyperfine couplings, in VASP (179 atoms): 1,841 s on 16 vCPUs (Intel Xeon).", "LAK single point with spin, and hyperfine couplings, in VASP (179 atoms): 3,259 s on 16 vCPUs (AMD EPYC).", "HSE06 single point with spin, and hyperfine couplings, in VASP (179 atoms): 5,480 s on 32 vCPUs (AMD EPYC)."]}